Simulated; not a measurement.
{"formula": "C11H15AgCl2N2O6S", "space_group": "P2_1", "property": "orbital make-up of the electronic states", "method": {"name": "r²SCAN+rVV10, with Löwdin's projections of the states", "program": "our DFT code", "known_error": "In our tests on 61 crystals, our DFT code and VASP agreed within 0.05 eV on a centre and 1 point on a share nine times in ten, but another choice of orbitals often changes a share by 10 to 60% of itself, and typically moves a centre by 0.1 eV, or by 0.3 for an early metal's d and 0.7 for a metal's p."}, "notes": ["Our DFT code projects the states on free atoms' orbitals, made orthogonal by Löwdin's method, and our own script averages over energy, so counts and shares are approximate.", "A shell's centre is the mean energy of the middle 80% of its filled states, over all its element's atoms, and its marks are the means around their 10% and 90% points. Its count includes its share of the bonds, so a formally empty shell has one too.", "Energies are from the valence-band top, and states are counted down to −12 eV. A shell may have gaps between its marks, so its centre is a mean and needn't be a level. Weight in a distant band can pull a mark far out, and the centre too.", "The shares of the highest filled and the lowest empty state are means over any states that are degenerate with them. Those within 0.3 eV can differ, since a flatter band nearby can outweigh that state.", "The rest of the states lies in shells that aren't named, such as most elements' outer s, or in no orbital, as between the atoms. Most metals' empty p shells aren't projected on, so their neighbours' counts and shares take in part of that weight.", "The remaining notes are on the crystal's structure and ground state.", "r²SCAN+rVV10 puts Cu's and Ag's filled d levels too high, so such a compound's gap is typically 0.6 to 1.1 eV too narrow, and can close."], "caution": "Some of these results are doubtful; see the notes after them.", "structure": {"cell": {"a": 9.124, "b": 7.416, "c": 11.723, "beta": 98.84}, "sites": [["Ag", "2a", 0.1484, 0.0232, 0.2686], ["C", "2a", 0.3121, 0.8827, 0.0804], ["C", "2a", 0.3518, 0.6351, 0.3789], ["C", "2a", 0.3757, 0.5253, 0.2852], ["C", "2a", 0.3584, 0.0356, 0.6585], ["C", "2a", 0.3808, 0.1469, 0.5665], ["C", "2a", 0.4011, 0.4309, 0.8177], ["C", "2a", 0.425, 0.8119, 0.0274], ["C", "2a", 0.4289, 0.3358, 0.9211], ["C", "2a", 0.4787, 0.695, 0.4527], ["C", "2a", 0.4797, 0.995, 0.2307], ["C", "2a", 0.4836, 0.977, 0.7327], ["O", "2a", 0.0503, 0.4785, 0.6395], ["O", "2a", 0.041, 0.6263, 0.8999], ["O", "2a", 0.0887, 0.2753, 0.9316], ["O", "2a", 0.103, 0.132, 0.715], ["O", "2a", 0.1042, 0.8853, 0.5803], ["O", "2a", 0.2111, 0.8449, 0.7836], ["N", "2a", 0.2143, 0.6873, 0.3945], ["N", "2a", 0.3383, 0.9715, 0.1811], ["H", "2a", 0.0104, 0.479, 0.5575], ["H", "2a", 0.108, 0.6909, 0.8569], ["H", "2a", 0.0364, 0.2148, 0.9881], ["H", "2a", 0.0744, 0.5001, 0.9122], ["H", "2a", 0.0825, 0.2001, 0.8631], ["H", "2a", 0.0785, 0.3528, 0.6555], ["H", "2a", 0.1246, 0.6272, 0.3483], ["H", "2a", 0.198, 0.7439, 0.4704], ["H", "2a", 0.1968, 0.8666, 0.0425], ["H", "2a", 0.2894, 0.4554, 0.774], ["H", "2a", 0.3372, 0.283, 0.9598], ["H", "2a", 0.3966, 0.7386, 0.9473], ["H", "2a", 0.4658, 0.7837, 0.5241], ["H", "2a", 0.4965, 0.0672, 0.3121], ["H", "2a", 0.4694, 0.8929, 0.8055], ["S", "2a", 0.1809, 0.9677, 0.6863], ["Cl", "2a", 0.2236, 0.4488, 0.1907], ["Cl", "2a", 0.2311, 0.235, 0.474]], "relaxed_in": "r²SCAN+rVV10", "starting_structure": "a measured one from the Crystallography Open Database"}, "values": {"filled_shells": {"Ag 4d": {"electrons_per_atom": 9.9, "centre_eV": -1.93, "lower_mark_eV": -3.6, "upper_mark_eV": -0.7}, "C 2p": {"electrons_per_atom": 2.7, "centre_eV": -5.56, "lower_mark_eV": -10.1, "upper_mark_eV": -1.7}, "O 2p": {"electrons_per_atom": 4.9, "centre_eV": -4.43, "lower_mark_eV": -8.4, "upper_mark_eV": -2.0}, "N 2p": {"electrons_per_atom": 3.8, "centre_eV": -5.52, "lower_mark_eV": -9.9, "upper_mark_eV": -1.1}, "H 1s": {"electrons_per_atom": 0.5, "centre_eV": -7.13, "lower_mark_eV": -10.1, "upper_mark_eV": -4.1}, "S 3p": {"electrons_per_atom": 1.3, "centre_eV": -7.39, "lower_mark_eV": -9.2, "upper_mark_eV": -5.2}, "Cl 3p": {"electrons_per_atom": 5.0, "centre_eV": -4.08, "lower_mark_eV": -7.3, "upper_mark_eV": -2.1}}, "shares_within_0.3_eV_of_the_valence_band_top_percent": {"Ag 4d": 40, "N 2p": 22, "C 2p": 16, "O 2p": 11, "Cl 3p": 3, "H 1s": 1, "the rest": 7}, "shares_within_0.3_eV_of_the_conduction_band_bottom_percent": {"C 2p": 73, "N 2p": 17, "Cl 3p": 1, "Ag 4d": 1, "H 1s": 1, "the rest": 7}, "shares_of_the_highest_filled_state_percent": {"Ag 4d": 38, "N 2p": 21, "C 2p": 17, "O 2p": 11, "Cl 3p": 5, "H 1s": 1, "the rest": 6}, "shares_of_the_lowest_empty_state_percent": {"C 2p": 69, "N 2p": 24, "Ag 4d": 1, "the rest": 6}}, "ground_state": {"method": "r²SCAN+rVV10", "program": "our DFT code", "energy_above_hull_meV_per_atom": 237, "magnetic_order": "none"}, "notes_on_the_results": {"notes": ["What a shell has below the lowest energy that is counted, as in the 2s bands of N, O and F, is left out, so its count can be short. That limit may run through a band here, so the marks and centres of C 2p and H 1s may depend on it.", "The remaining notes are on the crystal's structure and ground state.", "Its volume ends 10% smaller than in the measured structure from which it began. The calculation leaves out thermal and zero-point expansion."]}, "run_times": {"this_property": ["Our DFT code, r²SCAN+rVV10 single point with density of states (76 atoms, 36 k-points, 240-point k-mesh for the density of states): 3.0 min on 16 vCPUs (AMD EPYC)."]}}